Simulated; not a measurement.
{"formula": "Ca2Sn3O8", "space_group": "P6_3mc", "property": "spin–orbit splittings at the band edges", "method": {"name": "r²SCAN with spin–orbit coupling", "program": "dft", "known_error": "In our tests on 11 semiconductors with no atom heavier than tellurium, r²SCAN's split-off energies were typically 5% under the measured ones (in Carrier and Wei, arXiv:cond-mat/0403409), while its gaps are usually too narrow, and its spin splittings have had only one test against measurement (Sakano et al., arXiv:1205.3005)."}, "notes": ["The bands, and so the gap, were made self-consistent with spin–orbit coupling, with no atom moved.", "Coordinates of k are in the reciprocal axes of the conventional cell.", "The remaining notes are on the crystal's structure and ground state.", "The gap in r²SCAN is typically 20 to 30% too narrow, by our tests."], "caution": "The crystal's structure or ground state is in some doubt; see the notes after the results.", "structure": {"cell": {"a": 6.391, "c": 10.432}, "sites": [["Ca", "2b", "1/3", "2/3", 0], ["Ca", "2b", "1/3", "2/3", 0.3845], ["Sn", "6c", 0.1643, 0.8357, 0.6693], ["O", "2a", 0, 0, 0.065], ["O", "2b", "1/3", "2/3", 0.7772], ["O", "6c", 0.161, 0.839, 0.2626], ["O", "6c", 0.4765, 0.5235, 0.5597]], "relaxed_in": "r²SCAN", "starting_structure": "a calculated one from the Alexandria database"}, "values": {"r²SCAN_gap_without_the_coupling_eV": 2.84, "r²SCAN_gap_with_the_coupling_eV": 2.84, "valence_top_at": "near k = (0.25, 0.21, 0)", "conduction_bottom_at": "Γ", "valence_spin_splitting_meV": 3, "conduction_spin_splitting_meV": 0, "conduction_spin_splitting_coefficient_α_eV_Å": "under 0.05"}, "ground_state": {"method": "r²SCAN", "program": "dft", "energy_above_hull_meV_per_atom": 81, "magnetic_order": "none"}, "notes_on_the_results": {"notes": ["Without the coupling, neither edge is a threefold level that lies clear of the other bands, so no split-off energy is given.", "Spins at the valence edge: the band's two branches lie 3.2 meV apart. The edge is a valley away from the k-points at which time reversal makes them meet, so it has no linear coefficient.", "Spins at the conduction edge: the band's two branches lie within 1 meV of each other. Near Γ they have no splitting that is linear in k, or one with a coefficient under 0.05 eV Å. The fit gives about 0.006, which is too small to be resolved here.", "The remaining notes are on the crystal's structure and ground state.", "Another structure of this formula, one from the Materials Project in space group C2/m, lies 65 meV per atom below the crystal."]}, "run_times": {"this_property": ["r²SCAN+SOC single point with band energies (26 atoms, 48 k-points, with a search for the band edges over many further k-points): 1.7 min on 16 vCPUs (AMD EPYC)."]}}